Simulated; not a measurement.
{"film": "amorphous In–Ga–Zn oxide (In:Ga:Zn = 4:2:3)", "defect": "one added H", "method": "Plane-wave PAW DFT in VASP 6.6.1, with the potentials In_d, Ga_d_GW, Zn, O and H, at 450 eV, in a periodic amorphous cell of about 72 metal atoms, made self-consistent at the one k-point (¼, ¼, ¼). Each run begins with a rough one in PBEsol, which in a charged cell gives a BRMIX warning, as it starts from neutral atoms. Every run is a single point at a structure that r²SCAN relaxed in our DFT code, in a cell that a learned potential had quenched. A defect's structure is a minimum from a search about one site. It needn't be the lowest there, nor its charge the stable one. The cell has one defect for about 100 O, and a uniform background cancels any charge. Its O are matched to the perfect film's by the least movement, which also names any vacant site, and a distance from the defect is from the nearest of that site and its H. r²SCAN and LAK are meta-GGAs, and HSE06 is a screened hybrid. A shift is a core electron's binding energy, as XPS sees it, less its element's mean in the perfect cell. An initial-state shift has no hole, and is that of the depth of r²SCAN's 1s level, for the metals too. A shift with the hole comes from the cost in total energy of taking an electron from one atom's O 1s, In 3d, Ga 2p or Zn 2p shell and out of the cell, while the valence electrons relax, without spin, and the atoms and the other core electrons are held. That cost less the 1s level's depth is set against its mean over eight O, or two atoms of that metal, drawn at random from the perfect cell, and the difference is added to the initial-state shift. A defect's cell is aligned with the perfect one on the levels of the half of the atoms that lie furthest from the defect. The atoms described are any hydroxyl's O, the nearest metal to any H on metal and, where electrons are trapped, the nearby metal or pair of metals whose spheres gain most s electrons in r²SCAN. Beside an H, those must also match the metals that hold the electrons in our DFT code. If that leaves no O or no metal, the most changed one is added, which is that within 4 Å whose 1s level the defect moves most, up or down. In, Ga and Zn count as bonded to O within 2.65, 2.35 and 2.5 Å, and to H within 2.45, 2.2 and 2.25, and H to O within 1.3.", "film's_making": "The film is modelled by 6 cubic, periodic and stoichiometric cells of 168 atoms, with no surface and no hydrogen of their own. A learned potential cooled each from a melt, at 10 K/ps from 1,900 to 700 K, at no pressure. 2 more of this film's cells were dropped for beginning to crystallise. r²SCAN relaxed the cells to zero pressure, though a cube keeps a shear stress of about 1 GPa, and aged them: it put a vacancy (neutral, and +2) or a proton at each O, or a hydride beside each metal atom, relaxed, undid that and relaxed again, and kept any form that was over 0.04 eV lower with no O–O or metal–metal bond. A wider search can still find lower ones. A sputtered or ALD film isn't made so, and its structure may differ.", "known_errors": "An initial-state shift can have the wrong sign beside a defect: in our first 450 or so defects, r²SCAN's hole added 0.4 to 1.0 eV at a hydroxyl, and took 0.3 to 1.0 eV from a metal with trapped electrons, 0.2 ± 0.1 from a hydride's metal and 0.1 ± 0.2 from an O beside a vacancy. Beside a charged defect that was alone, with no free carriers, the shifts would be roughly 0.2 eV higher for each positive charge and lower for each negative one, which can be 100% of them, and that isn't added. The few drawn atoms leave the zero of the shifts with a hole unsure by about 0.04 eV, or 8% of a shift of 0.5 eV. In five defects' cells, a cutoff of 600 eV or four k-points moved r²SCAN's shifts by at most 0.01 eV, or 2% of their mean size. Between gases, such shifts were within about 5% of those of PySCF with all electrons, though each metal had only two or three gases. No larger cell was tried, and no second code has repeated a film.", "lab_check": "Against hydroxyls' measured O 1s shifts in eight crystalline hydroxides and oxyhydroxides, r²SCAN's were 14% (0.16 eV) off on average, mostly too small, which passes our bar of 25%. LAK's and HSE06's were 12% off. In amorphous InGaZnO₄, ZnGa₂O₄ and ZnAl₂O₄, seven separations of O 1s from a metal's line, less the same in that metal's own oxide, were 92% (0.23 eV) off in r²SCAN, which misses that bar, though the sources themselves scatter by 0.1 to 0.3 eV. The shifts of metal–metal bonds in GaSe and InSe had the right sign and were 33% too small, but are too few for a test. No shift at a vacancy or a hydride was checked.", "series": "XPS shifts: added H atoms in amorphous In–Ga–Zn oxide (In:Ga:Zn = 4:2:3)", "cell": {"name": "cell 6, site 97", "atoms_with_no_defect": "In32 Ga16 Zn24 O96", "side_Å": 13.03, "film's_density_g/cm³": 6.04}, "charge": "−1", "hydrogen_is": "a hydroxyl", "atoms_within_4_Å_of_the_defect_or_described_below,_by_their_numbers_in_this_cell,_xyz_in_Å": "H 168: 0.00 0.00 0.00; O 150: -0.09 -0.89 -0.50; O 133: 0.42 1.28 0.75; Zn 55: -1.42 1.22 1.30; Ga 35: 1.78 -1.40 -0.35; Zn 67: -0.87 -2.12 1.23; O 78: 1.87 -1.15 1.53; O 84: -1.94 -0.59 1.76; Zn 52: 1.66 2.08 -0.64; In 27: -0.91 -0.18 -2.58; O 164: -2.07 1.13 -1.47; In 29: 1.87 0.88 2.22; O 97: 3.03 -0.13 -0.85; O 155: 1.01 0.38 -3.08; O 119: 0.35 3.07 -1.76; Zn 65: -1.53 3.09 -1.19; O 102: -2.10 3.01 0.81; O 120: 3.01 2.11 0.90; O 96: -1.39 -2.18 -2.81; O 144: -2.63 -2.78 0.51; Ga 43: -3.66 -1.20 1.10; In 6: 1.24 -3.76 -1.35", "about_this_form": ["Its H is bonded as at charge +1, and metals nearby trap the two further electrons. Except in Ga-rich films with no In, such forms nearly always lie over their site's form at +1 in HSE06, even with the Fermi level at the conduction edge."], "atoms": [{"line": "O 1s of atom 150", "is": "a hydroxyl's O", "neighbours_(and_how_many_O_each_metal_has)": "Ga at 1.95 Å (3 O), Zn at 2.26 Å (4 O), In at 2.35 Å (5 O); H at 1.022 Å", "from_the_defect_Å": 1.02, "in_the_perfect_film": "Ga at 1.80 Å (4 O), Zn at 2.08 Å (4 O), In at 2.12 Å (5 O)", "moved_from_there_Å": 1.18, "initial-state_shift_in_r²SCAN_eV": 0.41, "of_which_the_change_from_the_perfect_film_eV": 0.17, "shift_with_the_hole_eV": {"r²SCAN": 0.69, "LAK": 0.76, "HSE06": 0.68}}, {"line": "In 3d of atom 6", "is": "a metal with a share of the trapped electrons", "neighbours": "O at 2.13, 2.14, 2.14 and 2.32 Å; nearest metal Ga at 2.61 Å", "from_the_defect_Å": 4.18, "in_the_perfect_film": "O at 2.10, 2.10, 2.12, 2.12 and 2.16 Å; nearest metal Zn at 2.81 Å", "moved_from_there_Å": 0.19, "s_electrons_gained_in_r²SCAN": 0.11, "initial-state_shift_in_r²SCAN_eV": -0.08, "of_which_the_change_from_the_perfect_film_eV": 0.17, "shift_with_the_hole_eV": {"r²SCAN": -0.45, "LAK": -0.49, "HSE06": -0.52}}, {"line": "Ga 2p of atom 35", "is": "a metal with a share of the trapped electrons", "neighbours": "O at 1.85, 1.90 and 1.95 Å; nearest metal In at 2.61 Å", "from_the_defect_Å": 2.29, "in_the_perfect_film": "O at 1.80, 1.83, 1.87 and 1.91 Å; nearest metal In at 2.93 Å", "moved_from_there_Å": 0.84, "s_electrons_gained_in_r²SCAN": 0.09, "initial-state_shift_in_r²SCAN_eV": 0.32, "of_which_the_change_from_the_perfect_film_eV": 0.19, "shift_with_the_hole_eV": {"r²SCAN": -0.15, "LAK": -0.16, "HSE06": -0.17}}], "other_atoms_within_4_Å": {"columns": "the atom (and its neighbours), its distance from the defect in Å, its initial-state shift in r²SCAN, and the change in that from the perfect film, in eV", "rows": ["O 133 (InZn2, was InGaZn2) 1.54 -0.48 -0.84", "Zn 55 (4 O) 2.28 -0.07 -0.18", "Zn 67 (4 O) 2.60 0.42 0.40", "O 78 (InGa2) 2.68 0.13 0.14", "O 84 (InGaZn2, was GaZn2) 2.69 -0.27 0.14", "Zn 52 (4 O, was 5 O) 2.73 0.01 -0.20", "In 27 (5 O, was 4 O) 2.74 -0.15 -0.22", "O 164 (InGaZn) 2.78 0.09 -0.34", "In 29 (5 O) 3.03 -0.11 -0.31", "O 97 (InGaZn) 3.15 0.12 -0.02", "O 155 (In3Zn, was In2Zn) 3.26 -0.30 -0.12", "O 119 (InZn3) 3.56 -0.34 -0.18", "Zn 65 (5 O) 3.65 -0.22 -0.15", "O 102 (In2Zn2) 3.76 0.12 -0.21", "O 120 (In2Zn2) 3.78 -0.08 -0.23", "O 96 (In2Zn) 3.82 -0.01 -0.16", "O 144 (InGaZn2) 3.86 -0.11 0.08", "Ga 43 (5 O) 4.00 -0.20 0.05"]}, "initial-state_shifts_in_r²SCAN_of_the_cell's_95_O_other_than_a_hydroxyl's": {"mean_change_from_the_perfect_film_of_the_11_within_4_Å_eV": -0.16, "greatest_eV": {"here": 0.79, "at_the_same_sites_in_the_perfect_film": 0.78}, "number_over_+0.8_eV": {"here": 0, "at_the_same_sites_in_the_perfect_film": 0}}, "rough_addition_to_the_shifts_beside_the_defect_if_it_were_alone,_with_no_background_or_free_carriers,_as_a_point_charge_in_the_film's_calculated_static_permittivity_eV": -0.2, "mean_seconds_for_one_hole_on_16_vCPUs,_with_the_last_two_starting_from_r²SCAN's_orbitals": {"the start in PBEsol": 264, "r²SCAN": 436, "LAK": 570, "HSE06": 2657}, "run_times": ["r²SCAN ground state, with core levels and field gradients, in VASP, 2 runs (168 to 169 atoms): 496 to 726 s each on 16 vCPUs (AMD EPYC, Intel Xeon).", "single points with a core hole in r²SCAN, then LAK, then HSE06, in VASP, 3 runs (169 atoms): 3,096 to 4,679 s each on 16 vCPUs (AMD EPYC, Intel Xeon).", "LAK ground state, with core levels and field gradients, in VASP (169 atoms): 789 s on 16 vCPUs (Intel Xeon).", "HSE06 ground state, with core levels and field gradients, in VASP (169 atoms): 3,915 s on 16 vCPUs (Intel Xeon)."]}